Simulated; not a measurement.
{"formula": "RbSb(PO4)2", "space_group": "P-3", "property": "electric field gradients and quadrupole couplings", "method": {"name": "r²SCAN", "program": "dft", "known_error": "In our tests on 74 crystals, 83 quadrupole couplings of various elements lay typically 10% from the measured ones, and within 25% four times in five, though small ones can be far off."}, "notes": ["The gradients are for atoms at rest. Vzz is the tensor's principal value of largest size. A coupling is the size of eQVzz/h, for the isotope's tabulated quadrupole moment Q (Stone, IAEA, INDC(NDS)-0833, 2021). A site's number counts its element's sites in the structure's order.", "Spin–orbit coupling is left out, which can move the gradients at and beside Sb. In our tests it moved some heavy elements' by next to nothing, and Bi's in Bi₂Se₃ by over half.", "The remaining notes are on the crystal's structure and ground state.", "The gap in r²SCAN is typically 20 to 30% too narrow, by our tests."], "structure": {"cell": {"a": 4.818, "c": 8.828}, "sites": [["Rb", "1a", 0, 0, 0], ["Sb", "1b", 0, 0, 0.5], ["P", "2d", "1/3", "2/3", 0.3016], ["O", "2d", "1/3", "2/3", 0.1343], ["O", "6g", 0.0515, 0.3494, 0.3675]], "relaxed_in": "r²SCAN", "starting_structure": "a calculated one, made by putting other elements into a structure from the Materials Project or the Crystallography Open Database and relaxing it with the learned potential PET-OMat"}, "values": {"sites": {"Rb": {"Vzz_1e21_V_per_m2": 5.51, "asymmetry": 0.0, "isotope": "87Rb", "quadrupole_coupling_size_MHz": 17.8, "highest_NQR_line_MHz": 8.89}, "Sb": {"Vzz_1e21_V_per_m2": -0.83, "asymmetry": 0.0, "Vzz_axis": "along c", "isotope": "121Sb", "quadrupole_coupling_size_MHz": 10.9, "highest_NQR_line_MHz": 3.28}, "P": {"Vzz_1e21_V_per_m2": -5.73, "asymmetry": 0.0}, "O1": {"Vzz_1e21_V_per_m2": 7.42, "asymmetry": 0.0, "isotope": "17O", "quadrupole_coupling_size_MHz": 4.59, "highest_NQR_line_MHz": 1.38}, "O2": {"Vzz_1e21_V_per_m2": 13.0, "asymmetry": 0.39, "isotope": "17O", "quadrupole_coupling_size_MHz": 8.07, "highest_NQR_line_MHz": 2.35}}}, "ground_state": {"method": "r²SCAN", "program": "dft", "energy_above_hull_meV_per_atom": 0, "magnetic_order": "none"}, "notes_on_the_results": {"notes": ["By Löwdin's projections, Sb's p orbital along the axis of Vzz holds 0.56 electrons, and the two across it 0.55 each on average. These counts move charge from anions to cations, so they compare only between sites with like neighbours, and to about 0.03 electron. In our tests an imbalance of under 0.2 electron followed the gradient poorly."]}, "run_times": {"this_property": ["r²SCAN single point with electric field gradients (12 atoms, 243 k-points): 10 s on 4 vCPUs (Intel Xeon).", "r²SCAN single point (12 atoms, 243 k-points): 12 s on 4 vCPUs (Intel Xeon).", "Together these used 88 vCPU-seconds."]}}